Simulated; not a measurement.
{"material": "amorphous Hf₆₅Al₂₂Si₁₃ oxide", "family": "amorphous high-κ oxides", "design": {"base": "Hf", "second": "Si", "second_percent": 13, "third": "Al", "third_percent": 22, "fourth": null, "fourth_percent": 0, "nitrogen": 0}, "nominal_atomic_percent": {"Al": 7.61, "Hf": 22.49, "O": 65.4, "Si": 4.5}, "method": "The learned potential PET-MAD-S 1.6 cooled 6 melts of about 100 atoms (starting temperature 4000 to 4500 K) at 88 to 99 K/ps, with its pressure corrected to DFT's, to 45% of their starting temperature, and then to 300 K in a few ps. r²SCAN+rVV10 then relaxed each glass's atoms and volume at 0 K. Springs kept the hot anions from pairing. So fast a quench leaves more disorder than a real glass has, and the composition may really crystallise or unmix. VASP then calculated the cells in r²SCAN+rVV10 at one k-point, without spin. A cell counts as relaxed if no force is over 0.15 eV/Å. A learned potential proposes how the ions follow a strain or a field, and directions in which it slides are pinned. That can leave one cell's modulus a fifth too high. The moduli are Voigt's averages, an upper bound. Neighbours are counted within 1.32 times the cation's usual distance to its three nearest anions, and their means are over the cations. The mean bond length averages each kind of bond's median. The formation energy is from the elements' crystals and molecules, whose runs had their own cutoff and k-meshes, with no correction. The electrons' responses are plain r²SCAN's. The spectrum is of independent electrons on a finer mesh, with the empty bands raised by HSE06's shift. Tauc's line is fitted where α is 30,000 to 200,000 per cm, and no gap is given where it ends well below the cells' lowest transitions. The index is at 633 nm, from ε∞ in a finite field, with that spectrum's dispersion.", "check_against_measurements": {"summary": "Against measurements on dense films and bulk glasses of oxides and oxynitrides, this method's mean error, and its root-mean-square error in a change, were: density 1% low and 5% (45 cases); Young's modulus 18% low and 21% (29 cases); index 1% high and 3% (34 cases); dielectric constant κ 3% low and 37% (76 cases); Tauc gap 13% low and 23% (31 cases, and 1 with no value). Over amorphous materials of all sorts, they were 1% high and 2% for 50 bond lengths, and 1% high and 13% for 53 coordination numbers. No formation energy or thermal conductivity was compared.", "properties": {"density": {"bar": "met", "least_change_taken_as_resolved": "12%"}, "Young's modulus": {"bar": "missed, with an error in a change of 21% (23% among films), against a bar of 11% and 64% for predicting no change", "least_change_taken_as_resolved": "26%"}, "refractive index": {"bar": "missed, with an error in a change of 4.1% among films, against a bar of 3.5% and 19% for predicting no change", "least_change_taken_as_resolved": "7%"}, "dielectric constant κ": {"bar": "missed, with an error in a change of 37% (45% among films), against a bar of 15% and 90% for predicting no change", "least_change_taken_as_resolved": "57%"}, "Tauc gap": {"bar": "missed, with an error in a change of 23%, against a bar of 9% and 39% for predicting no change", "least_change_taken_as_resolved": "26%"}, "mean bond length": {"bar": "missed, with an error in a change of 2.7% among films, against a bar of 2% and 22% for predicting no change", "least_change_taken_as_resolved": "4%"}, "mean coordination number": {"bar": "missed, with an error in a change of 13% (15% among films), against a bar of 10% and 69% for predicting no change", "least_change_taken_as_resolved": "17%"}}}, "density_g_per_cm3": {"mean": 7.365, "standard_error": 0.095, "cells": 6}, "youngs_modulus_gpa": {"mean": 137.454, "standard_error": 6.553, "cells": 6}, "refractive_index": {"mean": 1.943, "standard_error": 0.005, "cells": 4}, "static_dielectric_constant": {"mean": 14.801, "standard_error": 0.361, "cells": 4}, "tauc_gap_ev": {"mean": 5.715, "standard_error": 0.022, "cells": 4}, "mean_coordination": {"mean": 5.609, "standard_error": 0.069, "cells": 6}, "mean_bond_length_angstrom": {"mean": 2.002, "standard_error": 0.005, "cells": 6}, "formation_energy_ev_per_atom": {"mean": -3.502, "standard_error": 0.007, "cells": 6}, "reuss_lower_bound_on_youngs_modulus_gpa": 123.752, "neighbours": {"Al": {"O": {"number": 4.587, "median_distance_angstrom": 1.802}}, "Hf": {"O": {"number": 6.269, "median_distance_angstrom": 2.1}}, "O": {"Al": {"number": 0.54, "median_distance_angstrom": 1.802}, "Hf": {"number": 2.148, "median_distance_angstrom": 2.1}, "Si": {"number": 0.281, "median_distance_angstrom": 1.635}}, "Si": {"O": {"number": 4.074, "median_distance_angstrom": 1.635}}}, "spectrum": {"note": "Near and below the gap it includes the defect states that so fast a quench leaves.", "photon_energy_ev": [4.7, 5.2, 5.7, 6.2, 6.7, 7.2, 7.7, 8.2, 8.7], "epsilon_2": [0.0, 0.0, 0.025, 0.279, 1.059, 2.261, 3.429, 4.022, 4.256]}, "notes_on_the_results": {"remarks": ["HSE06's highest filled and lowest empty levels at Γ, which may be a defect's, lie 5.61, 5.58, 5.42, 5.77 eV apart in the cells. It puts the six levels on each side of the gap 1.14 eV further apart, on average, than r²SCAN does.", "Tauc's line is fitted to the cells' mean r²SCAN spectrum of independent electrons, raised by that much, where α is 30,000 to 200,000 cm⁻¹. α first reaches 10,000 cm⁻¹ at 5.90 eV and 100,000 cm⁻¹ at 6.55 eV.", "The cells' own indices are 1.931, 1.939, 1.952, 1.951, and those cells' mean density is 7.405 g/cm³."]}, "run_times": ["melt and quench on the learned potential PET-MAD-S 1.6 (with VASP's single points, to correct its pressure), 6 runs (96 to 101 atoms): 6,664 to 7,515 s each on 4 vCPUs (AMD EPYC).", "r²SCAN+rVV10 relaxation in VASP, 6 runs (96 to 101 atoms): 262 to 492 s each on 16 vCPUs (AMD EPYC, Intel Xeon).", "r²SCAN response to a field in VASP, 4 runs (96 to 101 atoms): 892 to 3,286 s each on 16 vCPUs (AMD EPYC, Intel Xeon).", "r²SCAN+rVV10 force constants in VASP, 4 runs (96 to 101 atoms): 435 to 1,059 s each on 16 vCPUs (AMD EPYC, Intel Xeon).", "r²SCAN+rVV10 elastic constants in VASP, 6 runs (96 to 101 atoms): 597 to 1,637 s each on 16 vCPUs (AMD EPYC, Intel Xeon).", "HSE06 levels in VASP, 4 runs (96 to 101 atoms): 160 to 528 s each on 16 vCPUs (AMD EPYC, Intel Xeon).", "r²SCAN optical spectrum in VASP, 4 runs (96 to 101 atoms): 450 to 981 s each on 16 vCPUs (AMD EPYC, Intel Xeon)."]}